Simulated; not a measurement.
{"formula": "Nd2O3", "space_group": "P-3m1", "property": "electronic permittivity and Born charges", "method": {"name": "HSE06 perturbation theory, with the ions held, on the structure from r²SCAN", "program": "our DFT code", "known_error": "In our tests of HSE06 on 19 crystals without moments, the electronic permittivity was typically 2% from the measured one, and at worst 35% too low, but no tested crystal had 4f in the core."}, "notes": ["The indices and the reflectance, at normal incidence, hold well below the gap and above the vibrations, and the polarisability is by Clausius and Mossotti's relation. A single permittivity is a mean over directions, and the single index and the reflectance follow from the mean electronic permittivity. The principal indices are listed lowest first, and the birefringence is their spread.", "Tensors have x along a and y in the plane of a and b, and a Born tensor is that of the atom at its site's listed position, with a row for each direction of the field. An element's sites are numbered in the structure's order.", "The structure's stability wasn't tested in HSE06.", "The remaining notes are on the crystal's structure and ground state.", "A real form can lie above another if it is made at high pressure or temperature. DFT can also misrank two forms, as r²SCAN puts rutile above anatase, and hcp Co above bcc.", "Nd is calculated as trivalent, with its 4f electrons held in the core, so their moment and levels are left out. Its PAW file is pslibrary's, regenerated with an added f projector that was set by agreement with VASP.", "The gap in r²SCAN is usually too narrow, but the 4f levels that are left out, above all Pr's and Tb's, can really lie inside a wide gap, and make the real one narrower still."], "caution": "The crystal's structure or ground state is in some doubt; see the notes after the results.", "values": {"electronic_permittivity": 4.14, "refractive_index": 2.03, "principal_refractive_indices": [2.011, 2.047, 2.047], "birefringence": 0.035, "reflectance_below_the_gap": 0.116, "electronic_polarisability_Å3_per_formula_unit": 9.45, "electronic_permittivity_tensor": [[4.19, 0, 0], [0, 4.19, 0], [0, 0, 4.05]], "born_charges_e": [{"site": "Nd", "mean": 3.88, "tensor": [[4.0, 0, 0], [0, 4.0, 0], [0, 0, 3.66]]}, {"site": "O1", "mean": -2.57, "tensor": [[-2.63, 0, 0], [0, -2.63, 0], [0, 0, -2.45]]}, {"site": "O2", "mean": -2.6, "tensor": [[-2.68, 0, 0], [0, -2.68, 0], [0, 0, -2.43]]}]}, "measured": ["Measured: refractive index 2.1.", "Measured: refractive index 2 (at 589 nm).", "Measured: refractive index 1.95 (at 2000 nm)."], "structure": {"cell": {"a": 3.851, "c": 6.03}, "sites": [["Nd", "2d", "1/3", "2/3", 0.2478], ["O", "1a", 0, 0, 0], ["O", "2d", "1/3", "2/3", 0.6454]], "relaxed_in": "r²SCAN", "starting_structure": "a calculated one from the Materials Project"}, "ground_state": {"method": "r²SCAN", "program": "our DFT code", "energy_above_hull_meV_per_atom": 6, "magnetic_order_without_4f_moments": "none"}, "notes_on_the_results": {"notes": ["The remaining notes are on the crystal's structure and ground state.", "The crystal lies 6 meV per atom above another structure of this formula, a measured one (COD 1537846) in space group Ia-3."]}, "run_times": {"this_property": ["Our DFT code, HSE06 single point (5 atoms, 36 k-points): 10 s on 16 vCPUs (Intel Xeon).", "Our DFT code, HSE06 DFPT permittivity and Born charges with their ground state (5 atoms, 36 k-points, 96-point k-mesh for the field's response in a reduced basis, 896-point k-mesh for the sum of the electric susceptibility, 3×3×3 k-mesh for the exact exchange in that response): 8.4 min on 16 vCPUs (Intel Xeon).", "Together these used 2.3 vCPU-hours."]}}